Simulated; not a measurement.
{"formula": "Au2ZnGa2", "space_group": "P6_3/mmc", "property": "optical response and colour of a metal", "method": {"name": "r²SCAN", "program": "dft", "known_error": "In our tests on 21 metals, its reflectance near 633 nm missed the measured one by 4 percentage points in the median, but by 19 to 28 in copper, TiN and AuAl₂, and in an earlier test by 38 in VN."}, "notes": ["The spectrum is that of independent particles, without local fields or spin–orbit coupling. The free electrons' damping isn't calculated, but taken as 0.1 eV. The transitions between bands are smeared by 0.1 eV, and their lifetimes, which would smooth peaks and dips, are left out.", "A reflectance is a flat surface's at normal incidence, and the colour is that of its mirror reflection in daylight. They and ε are means over polarisations. The film is free-standing and has that mean ε, and the sunlight is AM1.5G. The sphere is far smaller than the wavelength, and a value for a range is a mean over photon energy. The dip is the lowest clear local minimum from 390 to 750 nm, and its place is only rough.", "r²SCAN puts the filled d bands of Au too high, so any transitions from them begin too low, in a true metal by some tenths of an eV.", "The lowest plasmon is taken as the first energy at which ε₁ rises through zero with an ε₂ under 2, or under 5 if that zero is sharp. The strongest peak of energy loss can lie far higher. Over 8 eV ε₁ often grazes zero, so the plasmon can be many eV wide, and another zero could have counted. Its energy hasn't been tested against measurement."], "values": {"unscreened_plasma_energy_of_free_electrons_eV": 6.64, "least_unscreened_plasma_energy_over_polarisations_eV": 5.61, "polarisation_of_plasmon_and_onset": "across c", "lowest_plasmon_eV": 10.97, "interband_onset_eV": null, "reflectance_percent": {"450 nm": 70, "550 nm": 65, "633 nm": 65, "650 nm": 65}, "permittivity_at_633_nm": {"ε1": -9.8, "ε2": 18}, "dip_in_reflectance": {"wavelength_nm": 520, "reflectance_percent": 64}, "interband_ε2": {"0.5 eV": 108, "0.75 eV": 61, "1 eV": 29, "1.25 eV": 14, "1.5 eV": 20, "2 eV": 17, "3 eV": 12, "5 eV": 4.5}, "plasmonic_quality_−ε1/ε2_at_633_nm": 0.55, "colour_CIELAB": {"L*": 85, "a*": 2, "b*": -4, "C*": 4}, "sunlight_absorbed_by_an_opaque_piece_percent": 27, "daylight_through_a_10_nm_film_percent": 21, "width_of_hyperbolic_range_eV": 0.0, "absorption_of_a_small_sphere_in_water_um2_per_um3": {"400 to 700 nm": 12, "700 to 1350 nm": 4.3}, "mean_interband_ε2_from_800_to_2500_nm": 40}, "structure": {"cell": {"a": 4.035, "c": 13.169}, "sites": [["Au", "4f", "1/3", "2/3", 0.1445], ["Zn", "2b", 0, 0, 0.25], ["Ga", "4f", "1/3", "2/3", 0.5601]], "relaxed_in": "r²SCAN", "starting_structure": "a calculated one, made by putting other elements into a structure from the Materials Project or the Crystallography Open Database and relaxing it with the learned potential PET-OMat"}, "ground_state": {"method": "r²SCAN", "program": "dft", "energy_above_hull_meV_per_atom": 37, "magnetic_order": "none"}, "notes_on_the_results": {"notes": ["The free electrons' plasma energy is 6.64 eV (7.1 across c and 5.6 along c). The plasmon is given for light polarised across c, where the crystal conducts best. With the transitions between bands, the lowest plasmon lies at 10.97 eV, where that polarisation's ε₁ rises through zero and ε₂, with the free electrons' part, is 1.6.", "Up to 8 eV, the mean ε₂ of the transitions between bands has a local peak of 22 at 2.5 eV. For light polarised across c, the ε₂ of the transitions between bands is already over 1 at 0.3 eV, the lowest energy that is looked at, so no onset is given. A clear window, in which it stays under 1 just above the plasmon, is looked for only where the plasmon lies under 5 eV.", "At 633 nm, by axis, ε is −19 + 18i across c and 7.7 + 17i along c. Depending on the polarisation, it reflects 75% across c and 46% along c, a contrast of 29 points.", "The absorption of a small sphere of it in water has no strong, clear peak between 0.5 and 5 eV, but rises to 108 μm² per μm³ by 5 eV. The sphere's plasmon needs ε₁ near −3.5 and a small ε₂.", "From 1.72 eV to 2.47 eV, ε₁ is negative for one polarisation and positive for another. But to count as hyperbolic it has to be larger in size than ε₂ in both, and no such range is 0.05 eV wide. Within that stretch it comes nearest at 2.04 eV, where ε is −17 + 16i across c and 11 + 20i along c."]}, "run_times": {"this_property": ["r²SCAN single point with independent-particle optics (10 atoms, 484 k-points, 134 bands, k·p interpolation between the k-points): 93 s on 4 vCPUs (AMD EPYC)."]}}